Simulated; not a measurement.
{"formula": "Ca2BiSbO6", "space_group": "R3", "property": "orbital make-up of the electronic states", "method": {"name": "r²SCAN, with Löwdin's projections of the states", "program": "our DFT code", "known_error": "In our tests on 61 crystals, our DFT code and VASP agreed within 0.05 eV on a centre and 1 point on a share nine times in ten, but another choice of orbitals often changes a share by 10 to 60% of itself, and typically moves a centre by 0.1 eV, or by 0.3 for an early metal's d and 0.7 for a metal's p."}, "notes": ["Our DFT code projects the states on free atoms' orbitals, made orthogonal by Löwdin's method, and our own script averages over energy, so counts and shares are approximate.", "A shell's centre is the mean energy of the middle 80% of its filled states, over all its element's atoms, and its marks are the means around their 10% and 90% points. Its count includes its share of the bonds, so a formally empty shell has one too.", "What a shell has below the lowest energy that is counted, as in the 2s bands of N, O and F, is left out, so its count can be short.", "Energies are from the valence-band top, and states are counted down to −12 eV, or −17 for Bi 6s and Sb 5s. A shell may have gaps between its marks, so its centre is a mean and needn't be a level. Weight in a distant band can pull a mark far out, and the centre too.", "The shares of the highest filled and the lowest empty state are means over any states that are degenerate with them. Those within 0.3 eV can differ, since a flatter band nearby can outweigh that state.", "The rest of the states lies in shells that aren't named, such as most elements' outer s, or in no orbital, as between the atoms. Most metals' empty p shells aren't projected on, so their neighbours' counts and shares take in part of that weight.", "The empty d shell of Ca is projected on for the shares, and not for the counts.", "The d shell of Ca is wide enough to take in part of the neighbours' states, so its weight in the filled states can be too high.", "These states are calculated without spin–orbit coupling, which would split Bi 6p and Sb 5p.", "The remaining notes are on the crystal's structure and ground state.", "With spin–orbit coupling a gap in r²SCAN is usually too narrow, so it needn't be nearer the real one than the gap without."], "values": {"filled_shells": {"Bi 6s": {"electrons_per_atom": 1.8, "centre_eV": -8.18, "lower_mark_eV": -10.3, "upper_mark_eV": -0.3}, "Bi 6p": {"electrons_per_atom": 1.3, "centre_eV": -4.02, "lower_mark_eV": -6.0, "upper_mark_eV": -2.3}, "Sb 5s": {"electrons_per_atom": 0.7, "centre_eV": -7.97, "lower_mark_eV": -9.6, "upper_mark_eV": -6.3}, "Sb 5p": {"electrons_per_atom": 1.1, "centre_eV": -4.7, "lower_mark_eV": -5.5, "upper_mark_eV": -3.1}, "O 2p": {"electrons_per_atom": 5.2, "centre_eV": -2.52, "lower_mark_eV": -5.3, "upper_mark_eV": -1.2}}, "shares_within_0.3_eV_of_the_valence_band_top_percent": {"O 2p": 77, "Bi 6s": 17, "Ca 3d": 1, "Sb 5p": 1, "Bi 6p": 1, "the rest": 3}, "shares_within_0.3_eV_of_the_conduction_band_bottom_percent": {"Bi 6p": 33, "O 2p": 24, "Sb 5s": 21, "Ca 3d": 5, "Sb 5p": 1, "the rest": 16}, "shares_of_the_highest_filled_state_percent": {"O 2p": 76, "Bi 6s": 19, "Ca 3d": 1, "the rest": 3}, "shares_of_the_lowest_empty_state_percent": {"Bi 6p": 34, "Sb 5s": 23, "O 2p": 23, "Ca 3d": 5, "the rest": 15}}, "structure": {"cell": {"a": 5.733, "c": 14.983}, "sites": [["Ca", "3a", 0, 0, 0], ["Ca", "3a", 0, 0, 0.4904], ["Bi", "3a", 0, 0, 0.2196], ["Sb", "3a", 0, 0, 0.7064], ["O", "9b", 0.0155, 0.3912, 0.4386], ["O", "9b", 0.0721, 0.6899, 0.2853]], "relaxed_in": "r²SCAN", "starting_structure": "a calculated one from the Alexandria database"}, "ground_state": {"method": "r²SCAN", "program": "our DFT code", "energy_above_hull_meV_per_atom": 43, "magnetic_order": "none"}, "notes_on_the_results": {"notes": ["The remaining notes are on the crystal's structure and ground state.", "Without spin–orbit coupling, a wide gap in r²SCAN of an oxide of Bi is typically within about 10% of the measured edge of absorption."]}, "run_times": {"this_property": ["Our DFT code, r²SCAN single point with density of states, 2 runs (10 atoms, 6×6×6 k-mesh, 12×12×12 k-mesh for the density of states): 21 to 24 s each on 16 vCPUs (AMD EPYC).", "Of these, the runs added for the analysis of the shells (methods run: r²SCAN) used 6.4 vCPU-minutes.", "Of these, the runs added for the analysis of the band edges (methods run: r²SCAN) used 5.6 vCPU-minutes.", "A calculation may also rest on runs that weren't added for it."]}}